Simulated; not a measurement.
{"formula": "CsK5O2I2", "space_group": "Cmmm", "property": "spin–orbit splittings at the band edges", "method": {"name": "r²SCAN with spin–orbit coupling", "program": "dft", "known_error": "In our tests on 11 semiconductors with no atom heavier than tellurium, r²SCAN's split-off energies were typically 5% under the measured ones (in Carrier and Wei, arXiv:cond-mat/0403409), while its gaps are usually too narrow, and its spin splittings have had only one test against measurement (Sakano et al., arXiv:1205.3005)."}, "notes": ["The bands, and so the gap, were made self-consistent with spin–orbit coupling, with no atom moved.", "The crystal has an inversion, which with time reversal keeps every level twofold, so no band's spins are split.", "The remaining notes are on the crystal's structure and ground state.", "The gap in r²SCAN+rVV10 is typically 20 to 30% too narrow, by our tests."], "values": {"r²SCAN_gap_without_the_coupling_eV": 1.33, "r²SCAN_gap_with_the_coupling_eV": 1.34, "valence_top_at": "Γ", "conduction_bottom_at": "Γ", "valence_spin_splitting_meV": 0, "valence_spin_splitting_coefficient_α_eV_Å": 0, "conduction_spin_splitting_meV": 0, "conduction_spin_splitting_coefficient_α_eV_Å": 0}, "structure": {"cell": {"a": 10.596, "b": 10.985, "c": 5.285}, "sites": [["Cs", "2a", 0, 0, 0], ["K", "2b", 0.5, 0, 0], ["K", "4e", 0.25, 0.25, 0], ["K", "4j", 0, 0.2586, 0.5], ["O", "4i", 0, 0.2607, 0], ["I", "4h", 0.2604, 0, 0.5]], "relaxed_in": "r²SCAN+rVV10", "starting_structure": "a calculated one, made by putting other elements into a structure from the Materials Project or the Crystallography Open Database and relaxing it with the learned potential PET-OMat"}, "ground_state": {"method": "r²SCAN+rVV10", "program": "dft", "energy_above_hull_meV_per_atom": 25, "magnetic_order": "none"}, "notes_on_the_results": {"notes": ["Without the coupling, neither edge is a threefold level that lies clear of the other bands, so no split-off energy is given."]}, "run_times": {"this_property": ["r²SCAN single point, 2 runs (10 atoms): 12 s (45 k-points) and 20 s (128 k-points) on 4 vCPUs (Intel Xeon).", "r²SCAN single point with band energies, 2 runs (10 atoms, 45 k-points): 12 s (bands at 4 k-points) and 25 s (bands at 53 k-points) on 4 vCPUs (Intel Xeon).", "r²SCAN+SOC single point with band energies (10 atoms, 45 k-points, with a search for the band edges over many further k-points): 13 s on 16 vCPUs (Intel Xeon).", "Together these used 8.1 vCPU-minutes."]}}